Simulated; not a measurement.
{"formula": "MgZn3O4", "space_group": "Pmn2_1", "property": "Bader charges", "method": {"name": "r²SCAN, with Bader's analysis of the density", "program": "our DFT code", "known_error": "In our tests on over 100 crystals, our DFT code's and VASP's mean charges of an element differed by 0.01 e in the median, and by about 0.3 e at most, in perchlorates, where our DFT code's match a calculation with all the electrons."}, "notes": ["A Bader charge is not an oxidation state: in a salt it's usually smaller, and in an alloy it also counts how the atoms share the space.", "Our own script averages the atoms' charges, and gives any maximum of the density on a bond between two like atoms of a non-metal or metalloid to those atoms.", "The remaining notes are on the crystal's structure and ground state.", "The gap of an oxide of Zn, Cd, In or tetravalent Sn in r²SCAN is often half the real one."], "structure": {"cell": {"a": 6.486, "b": 5.617, "c": 5.187}, "sites": [["Mg", "2a", 0, 0.1659, 0], ["Zn", "2a", 0, 0.8307, 0.4997], ["Zn", "4b", 0.2499, 0.3342, 0.5], ["O", "2a", 0, 0.1657, 0.6195], ["O", "2a", 0, 0.8339, 0.1175], ["O", "4b", 0.2487, 0.3326, 0.1178]], "relaxed_in": "r²SCAN", "starting_structure": "a calculated one from the Alexandria database"}, "values": {"mean_charges_e": {"Mg": 1.74, "Zn": 1.27, "O": -1.39}, "mean_basin_volumes_Å3": {"Mg": 5.0, "Zn": 10.6, "O": 14.4}}, "ground_state": {"method": "r²SCAN", "program": "our DFT code", "energy_above_hull_meV_per_atom": 24, "magnetic_order": "none"}, "run_times": {"this_property": ["Our DFT code, r²SCAN single point with Bader charges (16 atoms, 200 k-points): 26 s on 4 vCPUs (AMD EPYC)."]}}